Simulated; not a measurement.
{"formula": "NbCoRhIr", "space_group": "Pmmm", "property": "magnetic ordering temperature, exchange couplings and magnons", "method": {"name": "r²SCAN linear response, with a classical Monte Carlo", "program": "The DFT code and UppASD 6.0.2"}, "notes": ["The spins are turned slightly, with all the electrons free to relax, and the energy is mapped on E = −Σ J e·e over pairs of unit vectors, so a positive J favours parallel spins.", "The model leaves out anisotropy, which can hold a collinear order against a small gain.", "The Curie–Weiss temperature is much rougher than an ordering temperature, and can have the wrong sign where couplings compete.", "A coupling's neighbours are the number of such pairs that an atom of its first site has, on average.", "The values leave out spin–orbit coupling.", "The remaining notes are on the crystal's structure and ground state.", "r²SCAN puts the magnetic metals Cr, Fe and Co too low in energy beside many of their compounds, so one that has been made can seem unstable, most of all where that element is among its competing phases.", "r²SCAN can give a metal moments that are too large, or that the real one lacks, and can choose the wrong order."], "caution": "Some of these results are doubtful; see the notes after them.", "values": {"neel_temperature_K": null, "mean_field_temperature_K": null, "curie_weiss_temperature_K": 274, "model_keeps_the_order": false, "magnon_bandwidth_meV": null, "mean_spins_with_what_they_induce_μB": {"Co": 1.38}, "chief_couplings": [{"pair": "Co–Co", "distance_Å": 3.72, "neighbours": 2, "spins": "parallel", "J_meV": 20.0}, {"pair": "Co–Co", "distance_Å": 3.85, "neighbours": 2, "spins": "opposed", "J_meV": 8.0}, {"pair": "Co–Co", "distance_Å": 3.9, "neighbours": 2, "spins": "opposed", "J_meV": 14.8}, {"pair": "Co–Co", "distance_Å": 5.39, "neighbours": 4, "spins": "opposed", "J_meV": -11.8}, {"pair": "Co–Co", "distance_Å": 5.49, "neighbours": 4, "spins": "parallel", "J_meV": 1.9}, {"pair": "Co–Co", "distance_Å": 6.63, "neighbours": 8, "spins": "parallel", "J_meV": 2.5}, {"pair": "Co–Co", "distance_Å": 9.25, "neighbours": 8, "spins": "parallel", "J_meV": 2.3}]}, "structure": {"cell": {"a": 3.721, "b": 3.905, "c": 3.855}, "sites": [["Nb", "1a", 0, 0, 0], ["Co", "1g", 0, 0.5, 0.5], ["Rh", "1d", 0.5, 0, 0.5], ["Ir", "1f", 0.5, 0.5, 0]], "relaxed_in": "r²SCAN", "starting_structure": "a calculated one from the Alexandria database"}, "ground_state": {"method": "r²SCAN", "program": "dft", "energy_above_hull_meV_per_atom": 22, "magnetic_order": "antiferromagnetic"}, "notes_on_the_results": {"notes": ["With all its spins parallel, the crystal lies 35 meV per spin above this order in r²SCAN, which is far more than in the model. So its spins don't follow the model, and none of these values can be relied on.", "In this calculation it is a metal.", "All of one atom's couplings add up to: Co +72.8 meV. In such a sum each counts as positive where it favours this order. The model fades them out between 12 and 24 Å, and each sum is of the faded ones, though the chief couplings are given whole. In the model, parallel spins lie 0.98 meV per spin above this order, with the structure held.", "Cooled in UppASD, the model ends in a spiral or canted state, 2.6 meV per spin below this order. That gain is 6.6% of the cooled state's energy. In that state the Co–Co pairs at 6.63 Å that are parallel in this order have a mean cosine of +0.66, and the Co–Co pairs at 8.56 Å that are parallel in this order have a mean cosine of −0.11.", "In a classical Monte Carlo (UppASD) the cooled state orders at 193 K, against 300 K in mean field. Since that state isn't the collinear order that was calculated, neither of its temperatures is given as a value. Couplings from small turns may not hold so far from the calculated order, so they suggest only that turning some spins would lower it.", "The response is on a k-mesh of 1,053 points, with a smearing of 0.1 eV.", "A metal's distant couplings converge slowly. In our test on 142 metals of up to 16 atoms, by the force theorem, a k-mesh 1.5 times as fine, with the couplings faded out by 36 Å, changed the mean-field temperature by a median 1%. It changed those stiffnesses and magnon speeds that we would give as values by a median 3%, and one in ten by over 14%, and it reversed the order's stability against small turns in 9 of the metals."]}, "run_times": {"this_property": ["r²SCAN single point (8 atoms, 128 k-points, spin-polarised, light settings): 9 s on 4 vCPUs (AMD EPYC).", "r²SCAN single point with exchange couplings (8 atoms, 1,053 k-points, spin-polarised): 9.3 min on 8 vCPUs (Intel Xeon).", "UppASD, classical Heisenberg Monte Carlo temperature scan with the model's ground state (2 spins and 1,036 couplings per cell, supercells of some thousands of spins): 15 min on 2 vCPUs (AMD EPYC).", "Together these used 1.7 vCPU-hours."]}}